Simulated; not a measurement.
{"formula": "Ba6Pd2Ag", "space_group": "P-31m", "property": "surface energy and work function", "of": {"face": "(0 0 0 1)", "termination": "half a plane of Ag, with 3 Ba at 2.04 Å beneath it as cut"}, "method": {"name": "r²SCAN on a slab", "program": "dft", "known_error": "In our r²SCAN tests, work functions were 0.2 eV too low on average and up to 0.7 (37 faces of 16 crystals), and five elements' mean surface energies within 21% of measurement; compounds' are untested."}, "notes": ["The surface stress is rough: in our test on one face of a metal, it went from 0.8 to 1.9 N/m with the mesh and the thickness.", "The cut leaves half of one plane on each side, and a face that ends in a whole plane can have very different values.", "The cut breaks 5.4 Ba–Ag (3.42 Å) bonds per nm², for the two new faces together.", "The slab is bare and stoichiometric. A learned potential (PET-OMat) chose its cut and starting positions, from which r²SCAN relaxed it. A reconstruction may have been missed, and no other thickness was tried."], "caution": "Some of these results are doubtful; see the notes after them.", "structure": {"cell": {"a": 7.994, "c": 7.666}, "sites": [["Ba", "6k", 0.3435, 0, 0.2341], ["Pd", "2c", "1/3", "2/3", 0], ["Ag", "1b", 0, 0, 0.5]], "relaxed_in": "r²SCAN", "starting_structure": "a calculated one from the Alexandria database", "slab": {"atoms": 36, "thickness_A": 15.3, "surface_cell": {"a": 7.99, "b": 13.85, "gamma": 90.0}}}, "values": {"surface_energy_J_per_m2": 0.34, "work_function_eV": 2.71, "tensile_surface_stress_averaged_over_directions_N_per_m": -0.1, "outer_atoms_move_out_from_slab_middle_A": {"Ag": -0.03}}, "ground_state": {"method": "r²SCAN", "program": "dft", "energy_above_hull_meV_per_atom": 17, "magnetic_order": "none"}, "notes_on_the_results": {"notes": ["The atoms of so soft a crystal can stay where the learned potential left them, with forces under the limit, so the outer atoms' moves are unsure.", "Another cut of this face gives 0.35 J/m², as the mean of its two sides."]}, "run_times": {"this_property": ["The learned potential PET-OMat, first guess at the structure, which DFT may not use (9 atoms): 11 s on 4 vCPUs (AMD EPYC).", "The learned potential PET-OMat, screening and relaxations of candidate slabs, 3 runs (at most 112 atoms): from 36 s (1 face) to 2.9 min (12 faces) on 16 vCPUs (AMD EPYC), summing to 4.1 min.", "r²SCAN relaxation in a fixed cell, 2 runs (18 atoms, 25 k-points, cell with vacuum, 4 steps): 85 s to 2.1 min each on 4 vCPUs.", "r²SCAN relaxation in a fixed cell (36 atoms, 15 k-points, cell with vacuum, 4 steps): 6 s on one H100 GPU.", "r²SCAN relaxation in a fixed cell, 2 runs (cell with vacuum, 5 steps): 58 s (36 atoms, 15 k-points) and 66 s (27 atoms, 20 k-points) on 16 vCPUs (AMD EPYC).", "r²SCAN single point, 8 runs: from 39 s (18 atoms, 49 k-points, cell with vacuum) to 5.8 min (27 atoms, 35 k-points, cell with vacuum) on 4 vCPUs, summing to 29 min.", "r²SCAN single point, 2 runs: 45 s (18 atoms, 280 k-points) and 77 s (36 atoms, 28 k-points, cell with vacuum) on 16 vCPUs.", "Together these used 4.4 vCPU-hours and 6 s of an H100.", "These runs were for 5 cuts of its faces together."]}}